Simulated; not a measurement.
{"material": "amorphous Zr₅₃Ba₄₇ oxynitride with 30% N", "nominal_atomic_percent": {"Ba": 20.17, "N": 17.13, "O": 39.96, "Zr": 22.74}, "how_its_cells_were_made": "The learned potential PET-MAD-S 1.6 cooled 6 melts of about 102 atoms (starting temperature 4100 to 4400 K) at 90 to 98 K/ps, with its pressure corrected to DFT's, to 45% of their starting temperature, and then to 300 K in a few ps. VASP, in r²SCAN+rVV10 without spin, then relaxed each glass's atoms and volume at 0 K. Springs kept the hot anions from pairing. So fast a quench leaves more disorder than a real glass has, and the composition may really crystallise or unmix.", "cell": "Number 5 of 6. One cell's values scatter about the glass's.", "atoms_in_the_cell": {"Ba": 20, "N": 18, "O": 41, "Zr": 24}, "structure": {"method": "A learned potential's quench, last relaxed in r²SCAN+rVV10 by our DFT code.", "cubic_cell_side_angstrom": 12.116, "positions_angstrom": {"Ba": [[9.28, 9.68, 3.23], [6.69, 10.47, 10.08], [5.09, 8.96, 1.55], [10.68, 3.55, 1.01], [3.09, 7.08, 4.68], [7.43, 7.25, 8.28], [2.3, 8.69, 10.56], [2.76, 2.82, 6.11], [6.15, 2.76, 8.89], [11.75, 2.92, 4.74], [3.52, 5.45, 8.55], [10.18, 6.62, 4.63], [10.99, 8.32, 9.29], [3.64, 11.23, 3.78], [6.18, 0.31, 6.02], [7.54, 0.32, 2.08], [0.71, 9.96, 5.94], [1.71, 3.65, 11.05], [3.29, 5.43, 1.58], [9.08, 1.21, 10.64]], "N": [[5.13, 4.52, 10.79], [2.72, 0.75, 11.04], [6.3, 9.78, 7.07], [9.99, 6.37, 11.92], [0.51, 11.09, 1.07], [9.36, 2.97, 8.51], [7.22, 3.79, 2.24], [11.44, 1.35, 7.24], [11.36, 11.05, 10.5], [12.06, 1.49, 10.02], [6.26, 6.08, 0.92], [0.56, 1.75, 1.15], [5.04, 4.76, 3.91], [9.81, 6.0, 8.47], [3.99, 2.73, 1.39], [8.31, 0.06, 8.27], [6.6, 1.71, 0.1], [0.21, 8.54, 0.21]], "O": [[11.69, 7.69, 2.76], [3.87, 1.65, 3.99], [1.77, 3.74, 3.39], [4.07, 10.23, 9.13], [11.72, 10.47, 3.52], [5.34, 7.08, 6.37], [3.4, 9.3, 6.02], [6.27, 10.41, 4.02], [4.85, 7.54, 9.2], [9.98, 11.71, 1.28], [5.74, 7.55, 3.69], [9.13, 9.18, 0.48], [0.0, 7.55, 6.21], [11.22, 4.07, 10.52], [7.21, 4.83, 7.42], [4.84, 11.66, 1.33], [1.17, 3.99, 8.42], [6.55, 8.48, 11.67], [8.43, 8.69, 5.54], [4.09, 1.15, 7.64], [8.92, 11.77, 5.65], [6.83, 1.85, 4.07], [10.87, 10.41, 7.53], [2.13, 5.5, 6.31], [10.15, 4.44, 3.35], [8.7, 9.27, 8.9], [1.28, 6.98, 8.87], [11.18, 4.66, 6.44], [0.82, 5.33, 0.72], [4.81, 3.93, 6.87], [3.79, 7.31, 12.0], [9.98, 1.72, 3.03], [8.43, 3.64, 11.37], [1.63, 11.35, 8.31], [2.58, 9.03, 2.84], [5.22, 0.48, 10.15], [9.01, 2.82, 5.72], [7.78, 5.13, 4.76], [8.37, 7.21, 2.42], [7.62, 6.27, 10.62], [1.16, 0.77, 3.72]], "Zr": [[9.48, 5.12, 10.32], [6.64, 3.79, 0.16], [2.25, 2.14, 2.52], [4.64, 1.04, 0.05], [0.49, 5.95, 7.29], [5.47, 6.57, 11.1], [6.8, 5.88, 2.83], [3.47, 0.07, 9.17], [8.57, 3.25, 3.75], [11.66, 0.29, 2.44], [4.56, 8.96, 7.63], [8.18, 7.37, 0.31], [5.32, 2.91, 3.11], [0.74, 9.33, 2.2], [5.92, 5.16, 5.82], [0.81, 0.44, 11.63], [8.78, 10.39, 7.25], [10.88, 10.22, 0.09], [11.9, 11.91, 8.64], [6.48, 8.81, 5.17], [9.43, 1.24, 6.94], [11.57, 2.96, 8.72], [11.64, 6.79, 0.9], [9.19, 4.46, 7.18]]}}, "density": {"method": "The volume that VASP's r²SCAN+rVV10 gave after the learned potential's quench.", "known_error": "It was 4% from the measured density (root mean square) in 45 oxide glasses and dense films.", "g_per_cm3": 5.46}, "thermal_conductivity": {"method": "Calculated by the harmonic theory of Allen and Feldman, in r²SCAN+rVV10 without spin, by our plane-wave PAW DFT code. That relaxed the cell's atoms again at its volume, to 0.003 eV/Å, and found its force constants by perturbation theory, at 500 eV and Γ. They were interpolated to 4×4×4 wavevectors, with the long-ranged forces of the Born charges. A mode's diffusivity sums its couplings to the others by the heat flux, and we gave that sum's delta function a Gaussian's standard deviation of 0.83 meV, which is four spacings of the lower half of the modes. The modes have Bose–Einstein statistics, and the structure is frozen at every temperature. Anharmonicity, the long free paths of sound waves, any electrons' heat and a film's interfaces are left out.", "known_error": "It usually reads low, and it failed its check on films. For about 55 bulk oxide glasses at room temperature, it gave a median 0.8 of the measured value, and 0.65 to 1.1 for eight in ten. About a quarter of those were measured as diffusivities, which we multiplied by our own heat capacities. For 19 oxide and nitride films the median was 0.8 too, but that range was 0.5 to 1.6, and it predicted the changes between one laboratory's films no better than assuming none. In–Zn and In–Ga–Zn oxides read 0.45 to 0.75, and no oxide of Hf or Zr could be checked. Other temperatures are nearly unchecked, and the cold values can be much lower still, as Si₃N₄'s was at 100 K.", "at_300_k_w_per_m_k": 0.642, "along_x_y_and_z_at_300_k_w_per_m_k": [0.623, 0.666, 0.638], "by_temperature_w_per_m_k": {"100 K": 0.364, "150 K": 0.474, "200 K": 0.552, "250 K": 0.605, "300 K": 0.642, "400 K": 0.687, "500 K": 0.711, "600 K": 0.725}}, "dielectric_response": {"method": "Perturbation theory in r²SCAN+rVV10 by our DFT code, on a shifted 2×2×2 mesh, with the ions' part from the harmonic modes at Γ. One soft mode can dominate that part in a cell.", "known_error": "These weren't themselves checked against measurements. In 356 oxide cells both constants were a median 2% above those of a method in VASP, whose static constant erred by about 25% against measured oxides. That one was 1.6 to 1.8 times too high for five of nine films with much La or Zr, and only 0.4 to 0.6 of the four highest measured constants, those of Nb₂O₅, SrTa₂O₆, LaLuO₃ and a bismuth borate.", "electronic_dielectric_constant": 4.72, "static_dielectric_constant": 21.0, "mean_born_charges_e": {"Ba": 2.8, "N": -3.06, "O": -2.58, "Zr": 4.37}}, "run_times": ["r²SCAN+rVV10 relaxation, perturbation theory with a field and Allen–Feldman sums in our DFT code (103 atoms): 936 s on 16 vCPUs (AMD EPYC)."]}